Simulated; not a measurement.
{"formula": "Cu2CdSiSe2S2", "space_group": "C2", "property": "doping limits", "method": {"name": "r²SCAN supercells of the charged native defects, at one k-point, corrected for their size, and set against HSE06's band edges", "program": "VASP 6.6.1, with our DFT code for the band edges and the permittivity, and pydefect 0.10.1 for the correction", "known_error": "Where two crystals' limits differed by 0.75 eV or more, the one with the lower value had reached the higher measured carrier density in 26 of 26 p-type pairs, mostly against three oxides, and 36 of 47 n-type ones, and in wide gaps the limits can be too hopeful by 0.7 eV or more."}, "notes": ["A limit is the Fermi level at which the first of these native defects costs nothing, and says nothing of whether a dopant dissolves or is shallow.", "The remaining notes are on the crystal's structure and ground state.", "r²SCAN puts Cu's and Ag's filled d levels too high, so such a compound's gap is typically 0.6 to 1.1 eV too narrow, and can close."], "caution": "Some of these results are doubtful; see the notes after them.", "values": {"host_band_gap_eV": 1.86, "p_type_limit_above_valence_band_eV": 0.12, "n_type_limit_below_conduction_band_eV": 0.9, "growth_for_these_limits": "the only one that competing phases leave"}, "structure": {"cell": {"a": 11.878, "b": 5.59, "c": 5.598, "beta": 117.18}, "sites": [["Cu", "4c", 0.2504, 0, 0.2791], ["Cd", "2a", 0, 0.4972, 0], ["Si", "2b", 0, 0.018, 0.5], ["Se", "4c", 0.1342, 0.7866, 0.8546], ["S", "4c", 0.1269, 0.2277, 0.4059]], "relaxed_in": "r²SCAN", "starting_structure": "a calculated one from the Open Quantum Materials Database"}, "ground_state": {"method": "r²SCAN", "program": "our DFT code", "energy_above_hull_meV_per_atom": 12, "magnetic_order": "none"}, "notes_on_the_results": {"notes": ["The limits are from vacancies of Cu, Cd, Si, Se and S; the vacancy of a whole SiSe₂S₂ ion; interstitial Cu, Cd, Si, Se and S; the antisites S on Cu, S on Cd, S on Si, Se on Cu, Se on Cd, Se on Si, Cu on S, Cu on Se, Cd on S, Cd on Se, Cd on Cu, Si on Cu, Si on Cd, Cu on Cd, Cu on Si, Cd on Si, Si on S and Si on Se. Net charges are in brackets, with any spin. With its electrons paired, each is taken at its usual charges, or, if it has none, at growing charges of both signs, up to one that is too great for it, and beyond 4 only as far as its ions' full charges lead. Unpaired electrons are tried where one of those states has a level for them. A listed state needn't be the defect's stable one anywhere in the gap, and at a high charge may include carriers that the host traps beside it. No molecular ion was calculated as an interstitial. The supercell has 48 atoms, and its images lie 10.3 Å apart. There, at one mean-value k-point, away from Γ, VASP relaxed 108 defect structures with PBEsol, and then, with r²SCAN, each defect's best at each charge that it held. A relaxation stops, often at its first step in the second functional, once it is predicted to gain under 4 meV more in the first or 8 meV in the second, and that gain is counted. One that runs out of steps may have up to 50 meV left. The size correction (after Kumagai and Oba) uses a static permittivity of 9.6 to 10.7 by axis.", "Aligned by the mean electrostatic potential, HSE06's valence-band top lies 0.65 eV below r²SCAN's, and its conduction-band bottom 0.13 eV above r²SCAN's, whose gap is 1.08 eV with the supercell's settings. The chemical potentials are bounded by the crystal's competing phases, calculated in our DFT code with r²SCAN at 0 K. Any lower form of its own formula is ignored. These energies put the crystal 12 meV per atom above its competing phases of other formulas, which is within the functional's error, so it is taken as level with them, which narrows the chemical potentials' range or fixes them.", "p-type limit: 0.12 eV, counted from the valence-band top into the gap. With the Fermi level there, Cd on Cu (+) costs nothing. By HSE06's edges that is too near the edge to tell whether p-type doping is hindered. This is with chemical potentials, counted from the elements at 0 K, of −0.01 eV for Cu, −0.90 eV for Cd, −0.35 eV for Si, −0.63 eV for Se and −0.99 eV for S, in equilibrium with solid CdSe from the Materials Project, solid Cu₄Si from our own calculations, solid Cd₄SiSe₆ from the Materials Project, solid Cu₅Si₂S₇ (structure by analogy) and solid Cu₂CdSiSe₄ from the Materials Project. The limit depends on how stable solid Cu₄Si really is, for which only a predicted structure was used.", "In that growth, with the Fermi level at the valence-band top, the formation energies, in the order in which the donors would pin it, are −0.12 eV for Cd on Cu (+), 0.53 eV for Si on Cd (2+), 0.85 eV for Si on Cu (3+), 0.35 eV for interstitial Cu (+), 1.27 eV for the Se vacancy (2+), 1.29 eV for the S vacancy (2+), 2.77 eV for interstitial Si (4+), 1.49 eV for Si on Cu (2+, spin 1/2), 1.51 eV for Cd on S (2+), 1.65 eV for Cd on Se (2+), 1.67 eV for interstitial Cd (2+), 3.54 eV for the SiSe₂S₂ vacancy (4+), 2.96 eV for interstitial Si (3+, spin 1/2), 1.25 eV for Si on Cd (+, spin 1/2), 1.46 eV for Cu on S (+), 1.62 eV for Cu on Se (+), 3.77 eV for S on Si (2+), 2.20 eV for the Se vacancy (+, spin 1/2), 2.23 eV for Cd on Se (+, spin 1/2), 2.25 eV for Cd on S (+, spin 1/2), 2.35 eV for the S vacancy (+, spin 1/2), 2.57 eV for Se on Cu (+), 2.73 eV for interstitial Cd (+, spin 1/2), 2.81 eV for Se on Cd (+, spin 1/2), 3.13 eV for Se on Si (+, spin 1/2), 3.90 eV for S on Si (+, spin 1/2) and 4.55 eV for S on Cu (+). Cd on Cu (+) has 2 S at 2.53 Å and 2 Se at 2.62 Å, where Cu had 2 S at 2.28 Å and 2 Se at 2.44 Å.", "n-type limit: 0.90 eV, counted from the conduction-band bottom into the gap. With the Fermi level there, Cu on Cd (−) costs nothing. This is in the same growth. The limit depends on how stable solid Cu₄Si really is, for which only a predicted structure was used.", "In that growth, with the Fermi level at the conduction-band bottom, the formation energies, in the order in which the acceptors would pin it, are −0.90 eV for Cu on Cd (−), −0.73 eV for the Cu vacancy (−), −1.03 eV for the Cd vacancy (2−), 0.10 eV for Cu on Si (2−, spin 1/2), 0.32 eV for Cu on Si (3−), 0.22 eV for Cd on Si (2−), 1.81 eV for the Si vacancy (4−), 0.46 eV for the Cd vacancy (−, spin 1/2), 1.52 eV for the Si vacancy (3−, spin 1/2), 1.76 eV for Si on Se (2−), 1.84 eV for Si on S (2−), 1.91 eV for the Se vacancy (2−), 1.92 eV for the S vacancy (2−), 2.94 eV for Cu on Se (3−), 3.01 eV for Cu on S (3−), 2.56 eV for Cu on S (2−, spin 1/2), 2.60 eV for Cu on Se (2−, spin 1/2), 5.50 eV for Cd on Se (4−), 2.83 eV for interstitial S (2−), 5.68 eV for Cd on S (4−), 4.48 eV for Cd on Se (3−, spin 1/2), 4.65 eV for Cd on S (3−, spin 1/2), 1.56 eV for Cd on Si (−, spin 1/2), 3.17 eV for interstitial Se (2−), 1.72 eV for the S vacancy (−, spin 1/2), 3.46 eV for Cd on Se (2−), 1.73 eV for the Se vacancy (−, spin 1/2), 1.81 eV for Si on Se (−, spin 1/2), 1.83 eV for Si on S (−, spin 1/2), 3.68 eV for Cd on S (2−), 2.14 eV for Cu on S (−), 2.24 eV for Cu on Se (−), 2.99 eV for interstitial S (−, spin 1/2), 3.34 eV for Cd on Se (−, spin 1/2), 3.35 eV for interstitial Se (−, spin 1/2) and 3.49 eV for Cd on S (−, spin 1/2). Where a defect costs more at a greater charge, by these energies it never takes that charge with the Fermi level in the gap. Cu on Cd (−) has 2 S at 2.34 Å and 2 Se at 2.49 Å, where Cd had 2 S at 2.56 Å and 2 Se at 2.65 Å.", "S on Cu (3+), S on Cu (2+), S on Cd (4+), S on Cd (2+), S on Cd (3+), S on Cd (+), Se on Cu (3+), Se on Cu (2+), Se on Cd (4+), Se on Cd (2+), Se on Cd (3+), Se on Si (2+), Cu on S (3+), Cu on S (2+), Cu on Se (3+), Cu on Se (2+), Cd on S (4+), Cd on S (3+), Cd on Se (4+) and Cd on Se (3+) are left out, since each doesn't hold that charge here, and takes electrons from the valence band or from distant atoms. Whether a defect holds a charge was tested only in PBEsol or r²SCAN, so a state that is left out might be held with the Fermi level between r²SCAN's band edge and HSE06's. The p-type limit lies beyond r²SCAN's own band edge, so such a state could pin the Fermi level sooner. A hole or an electron in a wide orbital that is made of a band's own states is taken to move with that band's edge from r²SCAN to HSE06. The formation energies above include that change, which is 0.65 eV for the S vacancy (+, spin 1/2), 1.31 eV for S on Cu (+), 0.65 eV for Se on Cd (+, spin 1/2), 0.65 eV for the Cd vacancy (−, spin 1/2) and 0.65 eV for Cd on Si (−, spin 1/2)."]}, "run_times": {"this_property": ["Our DFT code, r²SCAN single point (8 atoms, 60 k-points): 9 s on 4 vCPUs (Intel Xeon 6975P-C).", "Our DFT code, HSE06 single point with band energies (8 atoms, 5×5×5 k-mesh, bands at 2 k-points): 2.1 min on 16 vCPUs (AMD EPYC).", "Our DFT code, r²SCAN single point with band energies (8 atoms, 128 k-points, bands at 4 k-points): 16 s on 4 vCPUs (AMD EPYC).", "Our DFT code, r²SCAN DFPT Γ-point phonons, permittivity and Born charges with their ground state (8 atoms, 128 k-points, 363-point k-mesh for the density and further k-points of its own for the field's response): 6.0 min on 4 vCPUs (Intel Xeon 6975P-C).", "pydefect, finite-size charge corrections, 171 runs: 2 to 4 s each on 4 vCPUs (AMD EPYC), summing to 8.8 min.", "Its runs, timed or not, include those on the perfect crystal, and any on an element, but not those behind its hull of competing phases."]}}